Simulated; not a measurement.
{"formula": "BaFe2O4", "space_group": "P6_322", "property": "altermagnetism and spin splitting", "method": {"name": "r²SCAN+U (U = 2.5 eV on Fe)", "program": "dft", "known_error": "Its classing of a given order agreed with a second analysis for all 137 antiferromagnets in our tests, and r²SCAN overstated the largest splitting by 40% in the one metal that we set against photoemission (Yang et al., arXiv:2405.12575)."}, "notes": ["The remaining notes are on the crystal's structure and ground state.", "In our tests on oxides, the gap in r²SCAN with a U missed measured ones by 0.5 eV on average, and was about as often too wide as too narrow.", "r²SCAN+U can choose the wrong magnetic order, or give one to a crystal that really has none."], "caution": "The crystal's structure or ground state is in some doubt; see the notes after the results.", "values": {"is_altermagnet": true, "largest_spin_moment_within_a_sphere_μB": 3.63, "wave_type": "i", "mean_splitting_in_the_top_1_eV_of_filled_states_eV": 0.007, "mean_splitting_in_the_bottom_1_eV_of_empty_states_eV": 0.004, "largest_splitting_in_those_filled_states_eV": 0.077, "is_clearly_below_other_sorts_of_order": true, "best_other_order_less_best_altermagnet_meV_per_magnetic_atom": 60}, "measured": ["Measured on BaFe2O4 (Cmc21): ordered moment 4.58 μB (for Fe)."], "structure": {"cell": {"a": 5.399, "c": 9.04}, "sites": [["Ba", "2b", 0, 0, 0.25], ["Fe", "4f", "1/3", "2/3", 0.0469], ["O", "2c", "1/3", "2/3", 0.25], ["O", "6g", 0.328, 0, 0]], "relaxed_in": "r²SCAN+U (U = 2.5 eV on Fe)", "starting_structure": "a calculated one from the Materials Project"}, "ground_state": {"method": "r²SCAN+U", "program": "dft", "energy_above_hull_meV_per_atom": 31, "magnetic_order": "antiferromagnetic"}, "notes_on_the_results": {"notes": ["In the calculated order, spins are opposed in all of the Fe–Fe pairs at 3.23 Å and in all at 3.67 Å. The real crystal's pattern can be another.", "It is an altermagnet, of i-wave type. No translation or inversion takes one spin's atoms to the other's, but a twofold rotation does. So the two spins' bands are split, with a sign that changes across six surfaces through Γ. Of the orders that were searched, the best that isn't an altermagnet lies 73 meV per Fe higher. That compares the best order of each sort on the structure and k-points of the search's rougher runs, and so leaves out what each gains by relaxing. An order that alternates from cell to cell is no altermagnet. For each of the 3 distinct ways to double the cell, the one that is most like this order was also run, with no atom moved from this order's own relaxed structure. The lowest of those, which alternates across the (001) planes, lies 60 meV per Fe higher. The energy that is given for the best other order counts the lowest of the doubled cells too.", "The splittings leave out spin–orbit coupling, and are between each band and the same band of the other spin at its k-point. A mean splitting is over a mesh of 1,009 k-points that is skewed to keep off the planes where symmetry allows no splitting. The largest splitting found in the top 1 eV of the filled states is 0.077 eV, between −0.72 and −0.64 eV from the valence top, at a point near k = (0.28, 0.06, 0.02). Bands are paired in order of energy, which understates a splitting where they cross. Here k is in the reciprocal axes of the conventional cell.", "The remaining notes are on the crystal's structure and ground state.", "The crystal lies 31 meV per atom above another structure of this formula, one from the Materials Project in space group Cmc2_1."]}, "run_times": {"this_property": ["r²SCAN+U single point with band energies, 2 runs (14 atoms, 196 k-points, bands at 252 k-points, spin-polarised): 25 to 40 s each on 16 vCPUs (AMD EPYC).", "r²SCAN+U single point (14 atoms, 144 k-points, spin-polarised): 26 s on 4 vCPUs (AMD EPYC).", "r²SCAN+U single point, 3 runs (28 atoms, 72 k-points, spin-polarised): 16 to 31 s each on 16 vCPUs (AMD EPYC), summing to 71 s.", "Together these used 38 vCPU-minutes."]}}